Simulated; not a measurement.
{"formula": "In2VBr5", "space_group": "Fmm2", "property": "magnetic ground state among collinear orders", "method": {"name": "r²SCAN+U+rVV10 (U = 1 eV on V)", "program": "dft", "known_error": "On oxides and halides with a U in our tests, it told rightly whether a magnet has a net moment or is an antiferromagnet in 158 of 184, missed measured ordered moments by 0.3 μB on average, and gave an order to 10 of 11 that really have none. Its competing phases and elements may have used any of our builds. Put on one zero, their energies agreed within 0.13 meV per atom in nine of ten, but about one magnetic run in fifty ended in another state."}, "notes": ["The moments are spins alone, and a site's is that within a sphere whose radius is about 0.4 of its atom's shortest bond.", "A label such as Br1 counts that element's sites, in the structure's order.", "In our tests on five chlorides and bromides, the gap in r²SCAN with a U was up to 1.5 eV too narrow."], "caution": "Some of these results are doubtful; see the notes after them.", "values": {"magnetic_order": "antiferromagnetic", "kind_of_order_is_decided_in_this_method": true, "net_moment_μB_per_formula_unit": 0.0, "site_moments_μB": {"V": [1.78, -1.78], "Br1": [0.04, -0.04]}, "list_of_orders": [{"order": "the ground state's order (spins opposed in all of the V–V pairs at 7.12 Å and none at 7.35 Å)", "energy_meV_per_magnetic_atom": -0.9}, {"order": "spins opposed in all of the V–V pairs at 7.12 Å and all at 7.35 Å", "energy_meV_per_magnetic_atom": -0.9}, {"order": "spins opposed in half of the V–V pairs at 7.12 Å and half at 7.35 Å", "energy_meV_per_magnetic_atom": -0.1}, {"order": "parallel spins", "energy_meV_per_magnetic_atom": 0}]}, "structure": {"cell": {"a": 10.308, "b": 10.934, "c": 9.82}, "sites": [["In", "8b", 0.25, 0.25, 0], ["V", "4a", 0, 0, 0.2322], ["Br", "4a", 0, 0, 0.4709], ["Br", "8c", 0, 0.2338, 0.2025], ["Br", "8d", 0.229, 0, 0.1674]], "relaxed_in": "r²SCAN+U+rVV10 (U = 1 eV on V)", "starting_structure": "a calculated one from the Alexandria database"}, "ground_state": {"method": "r²SCAN+U+rVV10", "program": "dft", "energy_above_hull_meV_per_atom": 180}, "notes_on_the_results": {"notes": ["By their coarse meshes of k-points, the list's energies can be several meV off.", "The crystal's relaxation moved far from the starting structure.", "Spins are opposed in all of the V–V pairs at 7.12 Å and in none at 7.35 Å. The spins form alternating (100) layers, 5.2 Å apart. With its spins parallel, the net moment is 2.00 μB per formula unit, which counts the spin outside the spheres too.", "This is the lowest state found from ten collinear starts. The list's distances and energies, per V, are from rougher runs with fewer k-points, on the structure relaxed from parallel spins. With the full k-points, and relaxed only where that promised a gain, this state lies 0.9 meV per V below parallel spins. Relaxing this order promised next to no gain, so its structure is the one to which the parallel start relaxed. The list leaves out further states, from +1.4 up.", "The electrons with a U may settle in several states, and this is the lowest that a search found in this cell."]}}